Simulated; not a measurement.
{"formula": "Sc2PtAuGa4", "space_group": "Amm2", "property": "orbital make-up of the electronic states", "method": {"name": "r²SCAN, with Löwdin's projections of the states", "program": "our DFT code", "known_error": "In our tests on 61 crystals, our DFT code and VASP agreed within 0.05 eV on a centre and 1 point on a share nine times in ten, but another choice of orbitals often changes a share by 10 to 60% of itself, and typically moves a centre by 0.1 eV, or by 0.3 for an early metal's d and 0.7 for a metal's p."}, "notes": ["Our DFT code projects the states on free atoms' orbitals, made orthogonal by Löwdin's method, and our own script averages over energy, so counts and shares are approximate.", "A shell's centre is the mean energy of the middle 80% of its filled states, over all its element's atoms, and its marks are the means around their 10% and 90% points. Its count includes its share of the bonds, so a formally empty shell has one too.", "Energies are from the Fermi level, and states are counted down to −12 eV, or −17 for Sc 3d, Ga 4s and Ga 4p. A shell may have gaps between its marks, so its centre is a mean and needn't be a level. Weight in a distant band can pull a mark far out, and the centre too.", "Densities of states are of both spins, and are converged to about 5%, except beside narrow peaks and in dips. Those at the Fermi level are averaged over about 0.1 eV, so beside a steep edge they take in its tail.", "The rest of the states lies in shells that aren't named, such as most elements' outer s, or in no orbital, as between the atoms. Most metals' empty p shells aren't projected on, so their neighbours' counts and shares take in part of that weight.", "The d shell of Sc is wide enough to take in part of the neighbours' states, so its weight in the filled states and at the Fermi level can be too high.", "These states are calculated without spin–orbit coupling, which would split Au 5d and Pt 5d."], "structure": {"cell": {"a": 6.521, "b": 4.271, "c": 9.849}, "sites": [["Sc", "2a", 0, 0, 0], ["Sc", "2b", 0.5, 0, 0.1684], ["Pt", "2a", 0, 0, 0.2868], ["Au", "2b", 0.5, 0, 0.8795], ["Ga", "4c", 0.1979, 0, 0.7077], ["Ga", "4c", 0.2944, 0, 0.4581]], "relaxed_in": "r²SCAN", "starting_structure": "a calculated one from the Open Quantum Materials Database"}, "values": {"filled_shells": {"Sc 3d": {"electrons_per_atom": 1.8, "centre_eV": -2.22, "lower_mark_eV": -6.6, "upper_mark_eV": -0.3}, "Pt 5d": {"electrons_per_atom": 8.9, "centre_eV": -4.06, "lower_mark_eV": -5.6, "upper_mark_eV": -2.3}, "Au 5d": {"electrons_per_atom": 9.4, "centre_eV": -5.9, "lower_mark_eV": -7.1, "upper_mark_eV": -4.3}, "Ga 4s": {"electrons_per_atom": 1.1, "centre_eV": -7.28, "lower_mark_eV": -10.1, "upper_mark_eV": -2.5}, "Ga 4p": {"electrons_per_atom": 2.4, "centre_eV": -3.72, "lower_mark_eV": -8.1, "upper_mark_eV": -0.9}}, "states_at_the_fermi_level_per_eV_per_atom": 0.24, "mean_states_per_eV_per_atom_in_ranges_from_the_fermi_level": {"−1.5 to 0 eV": 0.42, "−0.3 to 0 eV": 0.26, "0 to 0.3 eV": 0.2, "0 to 1.5 eV": 0.47}, "shares_at_the_fermi_level_percent": {"Sc 3d": 53, "Ga 4p": 29, "Pt 5d": 6, "Au 5d": 3, "Ga 4s": 3, "the rest": 6}, "states_at_the_fermi_level_per_eV_per_atom_of_its_element": {"Sc 3d": 0.5, "Pt 5d": 0.11, "Au 5d": 0.057, "Ga 4s": 0.012, "Ga 4p": 0.14}}, "ground_state": {"method": "r²SCAN", "program": "our DFT code", "energy_above_hull_meV_per_atom": 0, "magnetic_order": "none"}, "notes_on_the_results": {"notes": ["Within 1.5 eV of the Fermi level the density of states, per eV and atom and averaged over about 0.1 eV, is highest (0.81) at +1.40 eV. Within 1.5 eV of the Fermi level it is lowest (0.19) at +0.20 eV."]}, "run_times": {"this_property": ["Our DFT code, r²SCAN single point with density of states (8 atoms, 486 k-points, 2,890-point k-mesh for the density of states): 42 s on 16 vCPUs (AMD EPYC)."]}}